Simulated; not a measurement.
{"formula": "LaNi3", "space_group": "R-3m", "property": "magnetic ground state among collinear orders", "method": {"name": "r²SCAN", "program": "dft", "known_error": "On metals of V to Ni other than oxides and halides in our tests, it told rightly whether a magnet has a net moment or is an antiferromagnet in 82 of 96, made strong magnets' net moments 14% too large on average, and gave moments to 13 of 22 that have no magnetic order. Its competing phases and elements may have used one too. Put on one zero, their energies agreed within 0.13 meV per atom in nine of ten, but about one magnetic run in fifty ended in another state."}, "notes": ["The moments are spins alone, and a site's is that within a sphere whose radius is about 0.4 of its atom's shortest bond.", "A label such as La1 counts that element's sites, in the structure's order.", "Moments that are too large can reverse the polarisation's sign, as they do in iron.", "In our tests r²SCAN made most magnetic metals' net moments too large, a few by over half. A weak moment can be several times too large, and even a large one may not be real."], "caution": "Some of these results are doubtful; see the notes after them.", "values": {"magnetic_order": "ferromagnetic", "kind_of_order_is_decided_in_this_method": false, "net_moment_μB_per_formula_unit": 0.29, "magnetisation_T": 0.057, "site_moments_μB": {"La1": -0.03, "La2": -0.03, "Ni1": 0.06, "Ni2": 0.19, "Ni3": 0.14}, "spin_polarisation_at_fermi_level_percent": -53, "list_of_orders": [{"order": "parallel spins", "energy_meV_per_magnetic_atom": 0}, {"order": "spins opposed in all of the Ni2–Ni2 pairs at 8.33 Å", "energy_meV_per_magnetic_atom": 0.7}, {"order": "no moments", "energy_meV_per_magnetic_atom": 0.9}]}, "structure": {"cell": {"a": 5.013, "c": 24.851}, "sites": [["La", "3a", 0, 0, 0], ["La", "6c", 0, 0, 0.1378], ["Ni", "3b", 0, 0, 0.5], ["Ni", "6c", 0, 0, 0.3324], ["Ni", "18h", 0.1674, 0.8326, 0.2533]], "relaxed_in": "r²SCAN", "starting_structure": "a measured one from the Crystallography Open Database"}, "ground_state": {"method": "r²SCAN", "program": "dft", "energy_above_hull_meV_per_atom": 7}, "notes_on_the_results": {"notes": ["By their coarse meshes of k-points, the list's energies can be several meV off.", "The polarisation is averaged over about 0.1 eV, and is negative since it favours the minority spin.", "The magnetic order is undecided, since the lowest states are too close to rank with confidence. The values are for one of them. DFT often gives a metal weak moments that the real one lacks, so this one's may not be real.", "This is the lowest state found from nine collinear starts. The list's distances and energies, per magnetic atom, are from rougher runs with fewer k-points, on the structure relaxed from parallel spins. With the two compared states relaxed and with the full k-points, the best other state lies 0.4 meV per magnetic atom higher. The atoms that count as magnetic here are 8/9 of the Ni."]}}